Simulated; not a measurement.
{"formula": "La2Zn2Al", "space_group": "C2/m", "property": "Bader charges", "method": {"name": "r²SCAN, with Bader's analysis of the density", "program": "our DFT code", "known_error": "In our tests on over 100 crystals, our DFT code's and VASP's mean charges of an element differed by 0.01 e in the median, and by about 0.3 e at most, in perchlorates, where our DFT code's match a calculation with all the electrons."}, "notes": ["Sites are numbered by element in the order of the structure's list, and are given only where an element's atoms differ by 0.05 e or more.", "A Bader charge is not an oxidation state: in a salt it's usually smaller, and in an alloy it also counts how the atoms share the space.", "Our own script averages the atoms' charges, and gives any maximum of the density on a bond between two like atoms of a non-metal or metalloid to those atoms.", "Electrons between the atoms, as in an electride, count as an atom's unless the density has a maximum there."], "values": {"mean_charges_e": {"La": 1.19, "Zn": -1.08, "Al": -0.21}, "charges_of_unlike_sites_e": {"La1": 1.22, "La2": 1.15, "Zn1": -0.89, "Zn2": -1.27}, "mean_basin_volumes_Å3": {"La": 26.4, "Zn": 25.1, "Al": 21.1}}, "structure": {"cell": {"a": 10.853, "b": 4.672, "c": 11.201, "beta": 119.06}, "sites": [["La", "4i", 0.0198, 0, 0.3361], ["La", "4i", 0.2034, 0, 0.1103], ["Zn", "4i", 0.3597, 0, 0.4464], ["Zn", "4i", 0.4988, 0, 0.113], ["Al", "4i", 0.2742, 0, 0.651]], "relaxed_in": "r²SCAN", "starting_structure": "a calculated one from the Alexandria database"}, "ground_state": {"method": "r²SCAN", "program": "our DFT code", "energy_above_hull_meV_per_atom": 28, "magnetic_order": "none"}, "run_times": {"this_property": ["Our DFT code, r²SCAN single point with Bader charges (10 atoms, 450 k-points): 21 s on 16 vCPUs (AMD EPYC)."]}}